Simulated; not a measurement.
{"title": "The binding of Ti–H pairs in Al", "host": {"structure": "face-centred cubic", "space_group": "Fm-3m (225)", "sites_in_the_supercell": 108, "its_shortest_side_Å": 12.0}, "method": "Plane-wave PAW DFT in VASP 6.6.1, at 0 K and with no zero-point energy, in one periodic supercell of the ideal crystal. The learned potential PET-MAD proposed starts, and r²SCAN relaxed them. PBEsol and RPBE are single points on those structures, scaled to each one's own volume, and might themselves prefer others. r²SCAN is corrected to a denser k-mesh, on which the other two ran self-consistently. All three share r²SCAN's correction for elastic images. Relaxations were at a fixed lattice, at 420 eV on a 2×2×2 shifted mesh. The pairs' began shaken, and any symmetry that they nearly ended with was then made exact. The guests' values are from final single points at 500 eV, on a 4×4×4 shifted mesh in r²SCAN, with Gaussian smearing of 0.2 eV extrapolated to none. The denser mesh is 6×6×6 shifted, with r²SCAN's density held, so VASP warns of its stress and forces, which aren't used. The potential relaxed 35 placings of the pair, and r²SCAN 4 of those: the nearest few, and the potential's lowest. So a lower form, or a bound one further apart, can have been missed. Sites are compared without the correction for images, with a replaced atom going to the bulk. Alone, Ti was first relaxed without spin, and then given a starting moment in the final point. No lone moment over 0.15 μB lasted, and the pairs ran without spin. A run with spin began with a few cycles of PBEsol+U, which aren't meant to converge, so that its moments started full. No value has a U.", "definitions": "A binding energy is the total energy of the two lone guests' cells, less that of the pair's cell and the perfect one, so it's positive where they attract. It's corrected for each cell's elastic energy with its periodic images, by point dipoles in an anisotropic continuum, from r²SCAN's stresses and stiffness in all three methods. Each guest is on the site that r²SCAN found lowest for it alone, of those listed as tried, and may shift in a pair. Only the lowest place of each sort is given, and another, such as a second kind of void, can lie within 0.03 eV. The host lacks only the atoms that the guests replace. No further vacancy, antisite or third guest takes part, and nothing precipitates, though any of those may lie far lower. Spins are collinear, with no spin–orbit coupling. A relaxation volume is that by which the free crystal would swell, and a moment is that in the atom's own sphere. A guest's neighbours are the host's atoms up to 0.35 Å beyond its nearest. A lone guest's offset of under 0.1 Å from its site may only be left from a shaken start.", "lab_check": "Pairs of a substitutional and an interstitial guest missed our mark against measurements. For O with Ti, V and Ta in Nb, r²SCAN binds too weakly by 0.19, 0.14 and 0.24 eV (27, 25 and 80%), so its mean error is 37% of their mean binding, where the mark was 30%. The signs and the order are right. Those measurements (Lauf and Altstetter, Acta Metall. 27, 1979) rest on a model of trapping in alloys of a few per cent. No other host, and no interstitial but O, was checked.", "known_errors": "The cell's size is probably the largest error. Going from 108 to 256 atoms moved r²SCAN's binding energy of the closest pair by 0.004 eV (2%) for Al–Al in Cu and 0.005 (10%) for Cu–Cu in Al, but by 0.08 (48%) for Ti–O in Al, whose greatest fell by 0.06 (60%). So one of under about 0.1 eV may be the cell's, even where the methods agree. Relaxing at the coarser settings can leave 0.02 eV, which is 20% of a weak binding of 0.1 eV. In five cases, denser meshes moved r²SCAN's by up to 0.024 eV (at most 14% of a case's largest), and the other two methods', with the shared correction, by up to 0.04 (at most 42%). In two, a higher cutoff with harder datasets moved them by up to 0.008 eV (5%). Those tests moved a lone guest's relaxation volume by up to 1.3 Å³ (20%). A harder search with the same potential, from another seed, found no lower pair in 6 of 6 cases. All these tests were in Al or Cu, but for one of the self-consistent mesh in Mo. Halving the smearing moves a binding energy by 0.005 eV on average (5% of a weak one), and by up to 0.025. No second code has repeated these values.", "host's_volume_per_atom_Å³": {"r²SCAN": 15.85, "PBEsol": 16.19, "RPBE": 16.76}, "lone_guests_in_r²SCAN": {"Ti": {"site": "in place of Al", "neighbours_Å": "12 Al at 2.80", "off_its_site_Å": 0.0, "Bader_charge": 0.92, "moment_μB": 0.0, "relaxation_volume_Å³": 0.8, "principal_elastic_dipoles_eV": [0.5, 0.5, 0.5]}, "H": {"site": "between the sites", "other_sites_tried_eV_above_it": {"off-centre in a vacancy of Al": 0.38}, "neighbours_Å": "4 Al at 1.85", "Bader_charge": -1.17, "relaxation_volume_Å³": 4.2, "principal_elastic_dipoles_eV": [2.4, 2.4, 2.4]}}, "pairs": [{"distance_Å": 1.79, "binding_energy_eV": {"r²SCAN": 0.328, "PBEsol": 0.359, "RPBE": 0.29}, "of_which_the_corrections_eV": {"for_images": 0.001, "r²SCAN's_to_the_densest_mesh": -0.076}, "r²SCAN": {"shared_neighbours": 4, "change_in_relaxation_volume_Å³": -1.8, "host's_largest_move_Å": 0.09, "Ti": {"neighbours_Å": "8 Al at 2.81, 4 Al at 2.83", "off_its_site_Å": 0.0, "Bader_charge": 0.96}, "H": {"neighbours_Å": "4 Al at 2.03, 1 Al at 2.28", "Bader_charge": -1.23}}}, {"distance_Å": 1.8, "binding_energy_eV": {"r²SCAN": 0.286, "PBEsol": 0.255, "RPBE": 0.24}, "of_which_the_corrections_eV": {"for_images": 0.0, "r²SCAN's_to_the_densest_mesh": -0.046}, "r²SCAN": {"shared_neighbours": 3, "change_in_relaxation_volume_Å³": -0.5, "host's_largest_move_Å": 0.13, "Ti": {"neighbours_Å": "9 Al at 2.81, 3 Al at 2.89", "off_its_site_Å": 0.02, "Bader_charge": 0.97}, "H": {"neighbours_Å": "3 Al at 1.83", "Bader_charge": -1.12}}}, {"distance_Å": 3.42, "binding_energy_eV": {"r²SCAN": 0.045, "PBEsol": 0.034, "RPBE": 0.033}, "of_which_the_corrections_eV": {"for_images": 0.001, "r²SCAN's_to_the_densest_mesh": -0.035}, "r²SCAN": {"shared_neighbours": 2, "change_in_relaxation_volume_Å³": -0.1, "host's_largest_move_Å": 0.14, "Ti": {"neighbours_Å": "2 Al at 2.79, 6 Al at 2.80, 4 Al at 2.81", "off_its_site_Å": 0.02, "Bader_charge": 0.91}, "H": {"neighbours_Å": "1 Al at 1.80, 1 Al at 1.82, 2 Al at 1.87", "Bader_charge": -1.17}}}, {"distance_Å": 4.32, "binding_energy_eV": {"r²SCAN": -0.017, "PBEsol": -0.015, "RPBE": -0.018}, "of_which_the_corrections_eV": {"for_images": 0.001, "r²SCAN's_to_the_densest_mesh": -0.024}, "r²SCAN": {"shared_neighbours": 1, "change_in_relaxation_volume_Å³": 0.0, "host's_largest_move_Å": 0.14, "Ti": {"neighbours_Å": "1 Al at 2.74, 1 Al at 2.79, 6 Al at 2.80, 2 Al at 2.81, 2 Al at 2.82", "off_its_site_Å": 0.02, "Bader_charge": 0.91}, "H": {"neighbours_Å": "1 Al at 1.82, 2 Al at 1.85, 1 Al at 1.89", "Bader_charge": -1.16}}}], "greatest_binding_energy_of_these_eV": {"r²SCAN": 0.328, "PBEsol": 0.359, "RPBE": 0.29}, "the_methods'_agreement": {"the_closest_form": "attracts in r²SCAN, PBEsol and RPBE", "each_method's_lowest_form": "attracts in r²SCAN, PBEsol and RPBE", "methods_that_prefer_another_form_than_r²SCAN's_by_over_0.02_eV": "none"}, "pairing_constant": {"about": "The number of pairs over the product of the lone guests' numbers, all three counted per host atom, in a dilute solution at equilibrium. It's summed over the listed forms that bind, each by its number of orientations, and has no vibrational or magnetic entropy, so it's good only to an order of magnitude at best. It's less sure where a lone guest rattles on its site, as F does in Cu, whose 24 orientations could as well count as one. The guests may not move fast enough to reach it.", "log10_at_100_°C": {"r²SCAN": 5.0, "PBEsol": 5.3, "RPBE": 4.5}, "log10_at_400_°C": {"r²SCAN": 3.2, "PBEsol": 3.3, "RPBE": 2.9}}, "atoms_near_r²SCAN's_lowest_pair_Å": "Ti 0.00 0.00 0.00; H 0.00 0.00 -1.79; Al 2.02 0.00 -1.97; Al -2.02 0.00 -1.97; Al 0.00 2.02 -1.97; Al 0.00 -2.02 -1.97; Al 0.00 0.00 -4.07; Al 1.99 1.99 0.01; Al -1.99 1.99 0.01; Al 1.99 -1.99 0.01; Al -1.99 -1.99 0.01; Al 1.99 0.00 1.99; Al -1.99 0.00 1.99; Al 0.00 1.99 1.99; Al 0.00 -1.99 1.99", "doubts": ["Some of these results are doubtful; see the notes after them."], "notes_on_the_results": {"doubts": ["At 3.42 and 4.32 Å, the correction to the densest mesh is over half the size of r²SCAN's binding energy, and a denser one could change it again. The methods share that mesh, so their agreement doesn't test it."]}, "run_times": ["a reference's energy against its size, by r²SCAN in VASP (1 atoms): 53 s on 32 vCPUs (AMD EPYC).", "a reference's energy against its size, by PBEsol in VASP (1 atoms): 31 s on 32 vCPUs (AMD EPYC).", "a reference's energy against its size, by RPBE in VASP (1 atoms): 35 s on 32 vCPUs (AMD EPYC).", "a relaxation by r²SCAN at the quick settings, in VASP, 10 runs (108 to 109 atoms): 159 to 719 s each on 32 vCPUs (AMD EPYC, Intel Xeon).", "the strained host, for its stiffness, by r²SCAN in VASP, 6 runs (1 atoms): 191 to 357 s each on 32 vCPUs (AMD EPYC).", "tests of the perfect cell for a distortion and a moment, by r²SCAN in VASP (108 atoms): 1,274 s on 32 vCPUs (AMD EPYC).", "a single point by r²SCAN at the final settings, and on a denser mesh with its density held, in VASP, 9 runs (108 to 109 atoms): 901 to 3,914 s each on 32 vCPUs (AMD EPYC, Intel Xeon).", "a search with the learned potential PET-MAD, 6 runs: 30 to 213 s each on 8 vCPUs (AMD EPYC, Intel Xeon).", "a single point by PBEsol at the final settings, in VASP, 7 runs (108 to 109 atoms): 220 to 1,864 s each on 32 vCPUs (AMD EPYC, Intel Xeon).", "a single point by RPBE at the final settings, in VASP, 7 runs (108 to 109 atoms): 311 to 2,476 s each on 32 vCPUs (AMD EPYC, Intel Xeon)."]}